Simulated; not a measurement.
{"formula": "TiRhSn", "space_group": "Cm", "property": "band gap", "method": {"name": "HSE06, without phonons or spin–orbit coupling, but for the values that name the coupling", "program": "dft"}, "notes": ["HSE06's band edges were sought on its k-mesh, at points where the ground state's bands lie at or near their edges, and where its own levels pointed to a narrower gap. So a place that symmetry doesn't fix is usually taken from those bands, and is only rough.", "The change that spin–orbit coupling makes to the gap is from HSE06 made self-consistent with it.", "Coordinates of k are in the reciprocal axes of the conventional cell."], "caution": "The crystal's structure or ground state is in some doubt; see the notes after the results.", "values": {"band_gap_eV": 0.73, "gap_type": "indirect", "valence_top_at": "zone-boundary point k = (0, 0, 0.5)", "conduction_bottom_at": "near k = (0.99, 0.36, −0.51)", "least_direct_gap_eV": 1.12, "least_direct_gap_at": "near k = (0.65, 0.45, −0.35)", "band_gap_with_spin_orbit_eV": 0.72, "least_direct_gap_with_spin_orbit_eV": 1.06}, "structure": {"cell": {"a": 7.623, "b": 4.558, "c": 7.379, "beta": 120.02}, "sites": [["Ti", "2a", 0, 0, 0], ["Ti", "2a", 0.0903, 0, 0.5103], ["Rh", "2a", 0.2863, 0, 0.9127], ["Rh", "2a", 0.3385, 0, 0.3526], ["Sn", "2a", 0.5549, 0, 0.7695], ["Sn", "2a", 0.6439, 0, 0.2819]], "relaxed_in": "r²SCAN", "starting_structure": "a calculated one from the Alexandria database"}, "ground_state": {"method": "r²SCAN", "program": "dft", "energy_above_hull_meV_per_atom": 9, "band_gap_eV": 0.43, "band_gap_with_spin_orbit_eV": 0.41, "magnetic_order": "none"}, "notes_on_the_results": {"notes": ["The remaining notes are on the crystal's structure and ground state.", "Learned potentials relaxed some other structures of this formula and put them higher, and DFT didn't calculate them, so one may still be lower."], "on_the_method": {"known_error": "In our tests on 13 compounds of Ru, Rh or Os without moments, to which it gave under 2.3 eV, HSE06's gap was always wider than the measured one, by 0.35 eV on average."}}, "run_times": {"this_property": ["HSE06 single point with band energies, 2 runs (6 atoms): 11 s (45 k-points, bands at 3 k-points) and 28 s (135 k-points, bands at 12 k-points) on 16 vCPUs (AMD EPYC).", "HSE06+SOC single point with band energies (6 atoms, 45 k-points, bands at 3 k-points): 67 s on 16 vCPUs (AMD EPYC).", "Together these used 28 vCPU-minutes."]}}